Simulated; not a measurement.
{"material": "amorphous SiO₂/largely crystalline HfO₂ with an oxide layer of 50% Al and 50% Ra", "family": "dipole layers between amorphous silica and largely crystalline hafnia", "design": {"dopant": "Ra", "codopant": "Al", "share": 50}, "added_cations_1e14_per_cm2": {"Al": 3.63, "Ra": 3.63}, "method": "Learned potentials made this structure. NEP89 quenched the two films, and PET-MAD relaxed them, and then, with every mass set to 25 u, melted the middle of the stack at 5000 K, held it at 3200 K for 4.5 ps, cooled it to 1400 K in 9 ps and then to 100 K, and relaxed it. r²SCAN at 500 eV (PAW, Γ point, dipole correction) then relaxed it for up to 12 steps, towards 0.12 eV/Å. Atoms tagged 0 stayed where the potentials put them, and those tagged 2 moved as one body. The undoped stacks' and crystalline oxides' values were calculated beforehand in the DFT code, with the same PAW files. A threshold shift is the vacuum step of a blank, which is the same stack with a layer of HfO₂, less this stack's.", "check_against_measurements": "This method missed its check: for six elements, differences between mean shifts were 0.32 V off, where 0.25 was allowed and predicting no change gives 0.44. That supports a large change's direction, and not its size. The other quantities are unchecked. Measured with Al alone, in other stacks: +40 mV for each 10¹⁴/cm² (Suarez-Segovia et al., IEEE Electron Device Letters), and +0.12 V for 0.56 nm of its oxide (Zheng et al., IEEE Transactions on Electron Devices, 2022). No measured shift was compared for Ra.", "limits": "There is no silicon channel, gate metal or fixed charge, and the layer was put at the interface by hand. The potentials have no explicit long-range electrostatics. PET-MAD's energies favour large dipoles more than r²SCAN's do, so it probably exaggerates differences between layers. The slab's free faces can set its gap. The melt's height is fixed by an assumed volume for each oxide, which the added thickness mostly repeats.", "note": "This is one small glass. Its step scatters from glass to glass by 0.6 to 1.2 V, depending on the layer, so only the mean of many is a prediction. A state's shares are as the DFT code divides it among the atoms, and another division would give other shares.", "zero_of_the_shifts": "The blank only adds HfO₂ to HfO₂, which should shift nothing, yet its vacuum step lies 0.26 ± 0.05 V from that of the stack with no layer, for an unknown cause. So the zero of these shifts is unsure by about that much, and those from the blank were mostly more negative than the measured ones.", "threshold_shift_of_all_cells_V": {"mean": -0.494, "standard_error": 0.077, "cells": 127, "mean_from_the_stack_with_no_layer": -0.227}, "r2SCAN": {"vacuum_step_hafnia_less_silica_eV": -0.908, "slab_gap_eV": 4.394, "highest_filled_state_shares": {"O": 0.96, "Si": 0.0, "Hf": 0.03, "Ra": 0.01, "Al": 0.0}, "lowest_empty_state_shares": {"O": 0.39, "Si": 0.0, "Hf": 0.61, "Ra": 0.0, "Al": 0.0}, "threshold_shift_V": -1.095, "largest_force_left_eV_per_angstrom": 0.576, "dopants": {"Al": {"effective_coordination_number": 3.96, "oxygen_bond_angstrom": 1.771, "share_of_its_oxygens_on_Si": 0.5, "share_of_its_oxygens_on_Hf": 0.43}, "Ra": {"effective_coordination_number": 6.59, "oxygen_bond_angstrom": 2.869, "share_of_its_oxygens_on_Si": 0.62, "share_of_its_oxygens_on_Hf": 0.54}}, "Si_O_Si_bridges": 41, "oxygens_on_one_Si": 14, "O_O_bonds": 0}, "structure_from_the_learned_potentials": {"cell_angstrom": [10.5, 10.5, 30.0], "elements": "O O Si O Si Si Si O O O O Si O O O O O O O Si O Si O Si O Si Si O O Si O Si O O O O O Si O O Si O Si Si O O Si O O O O Si Si O O O Si O Si O O O O O O O O Si O Si Si O Hf O O Hf O Hf O O Hf O Hf O O O O O Hf Hf O O Hf O O O O Hf O O Hf O O O O O O O Hf Hf O O O O Hf O Hf O Hf Hf O O Hf Hf Hf O O Hf O O Hf O Hf O O O O Hf O Hf O O O O Ra Ra O Ra Al Ra O Al O O O O Al Al O O O O", "tags": "011100011011011010010101011011011011110001000101111110110001100010011101221111111222212112211211212112111122122121222221122211212222211122112121111111111111111111", "positions_angstrom": [[1.367, 3.552, 9.207], [0.808, 2.911, 11.475], [6.954, 4.758, 9.678], [8.75, 2.753, 12.606], [2.68, 0.043, 7.411], [1.785, 3.06, 7.71], [7.221, 2.867, 6.095], [6.816, 3.916, 15.528], [8.861, 9.233, 11.202], [1.906, 1.447, 7.643], [6.254, 9.568, 11.447], [4.774, 9.318, 12.031], [5.672, 4.278, 8.798], [4.561, 9.921, 15.038], [5.097, 8.294, 13.222], [3.459, 10.0, 8.757], [4.834, 1.657, 16.977], [0.466, 3.497, 6.785], [2.461, 7.602, 8.737], [2.978, 7.493, 17.581], [6.526, 1.433, 5.694], [0.403, 6.135, 11.974], [8.234, 2.994, 7.447], [7.562, 10.049, 10.694], [9.153, 5.465, 6.718], [4.956, 4.072, 11.699], [1.183, 8.539, 13.59], [6.089, 9.77, 6.928], [7.83, 1.088, 10.931], [4.002, 0.736, 14.165], [8.081, 5.749, 9.036], [10.392, 8.817, 10.933], [6.029, 2.817, 11.866], [5.876, 3.805, 6.308], [0.612, 6.971, 13.388], [10.391, 7.191, 10.893], [6.01, 5.23, 10.977], [1.928, 3.832, 10.718], [10.291, 7.312, 8.031], [7.688, 7.738, 7.506], [4.943, 3.433, 7.619], [4.144, 0.207, 12.604], [8.811, 6.591, 7.838], [9.366, 3.856, 6.565], [3.839, 0.305, 6.264], [3.844, 8.584, 10.898], [5.399, 0.698, 6.66], [3.557, 3.614, 10.896], [9.474, 4.422, 15.633], [0.627, 3.404, 13.881], [4.615, 4.759, 13.083], [10.226, 3.447, 12.57], [7.588, 2.563, 11.455], [5.242, 8.067, 8.718], [7.904, 3.584, 10.252], [4.799, 2.113, 14.434], [3.756, 8.474, 9.289], [8.5, 3.417, 5.176], [6.584, 8.789, 8.095], [7.942, 5.504, 17.413], [1.702, 5.348, 11.372], [1.533, 9.385, 7.115], [3.312, 3.668, 7.408], [7.314, 9.8, 9.144], [0.56, 9.296, 14.89], [0.505, 9.265, 9.508], [5.182, 1.82, 7.851], [4.121, 8.321, 14.702], [2.75, 8.282, 13.731], [8.119, 4.166, 16.492], [1.046, 8.33, 8.294], [0.783, 9.295, 12.204], [8.369, 9.494, 23.29], [4.871, 0.429, 24.817], [10.3, 1.435, 15.787], [1.357, 0.019, 19.321], [1.483, 9.268, 21.085], [4.788, 5.079, 18.803], [8.402, 9.25, 21.203], [4.808, 3.47, 21.029], [10.09, 2.648, 20.647], [10.116, 5.362, 23.008], [1.364, 4.243, 23.294], [3.119, 0.106, 23.005], [3.117, 5.353, 22.999], [9.977, 6.545, 19.061], [10.119, 0.111, 22.997], [1.822, 0.473, 17.292], [1.254, 5.351, 19.424], [6.619, 6.829, 24.39], [1.367, 0.428, 24.818], [10.109, 4.091, 19.238], [3.046, 2.327, 17.515], [1.364, 2.87, 24.768], [6.468, 0.868, 19.611], [1.227, 1.426, 20.826], [4.864, 2.871, 24.772], [8.23, 5.27, 19.483], [3.116, 2.827, 22.812], [3.407, 5.984, 20.057], [6.684, 2.58, 20.619], [8.366, 5.682, 24.824], [4.85, 8.751, 21.008], [1.384, 3.989, 21.14], [1.213, 6.716, 20.909], [4.376, 4.075, 16.901], [10.117, 8.084, 22.811], [6.618, 8.083, 22.807], [6.726, 7.871, 20.702], [10.118, 6.832, 24.396], [4.868, 5.68, 24.813], [6.248, 6.188, 19.765], [10.119, 2.835, 22.81], [8.307, 3.965, 21.114], [3.119, 6.826, 24.387], [3.118, 8.079, 22.803], [10.12, 1.578, 24.392], [6.62, 0.11, 23.0], [6.619, 1.576, 24.395], [2.936, 2.664, 20.733], [3.206, 1.203, 19.318], [8.369, 0.428, 24.818], [1.368, 9.493, 23.289], [3.118, 1.576, 24.396], [10.063, 7.87, 20.688], [10.114, 1.277, 18.857], [8.368, 8.123, 24.764], [3.031, 7.827, 20.741], [4.867, 8.121, 24.761], [8.37, 2.87, 24.766], [4.868, 4.238, 23.293], [6.619, 5.358, 23.002], [8.368, 4.245, 23.296], [2.861, 3.783, 18.992], [6.564, 3.853, 19.09], [8.41, 6.68, 20.987], [1.37, 8.122, 24.762], [4.869, 9.492, 23.29], [8.497, 1.477, 20.893], [8.31, 10.455, 19.49], [1.37, 5.681, 24.819], [7.325, 8.678, 19.004], [6.613, 2.831, 22.815], [2.99, 8.296, 16.188], [5.314, 9.801, 17.71], [6.763, 6.143, 13.662], [4.429, 6.828, 17.847], [2.818, 5.219, 14.882], [5.395, 2.936, 15.887], [9.519, 7.892, 16.878], [1.659, 3.307, 16.461], [1.221, 0.319, 15.615], [1.817, 6.346, 17.666], [9.787, 5.015, 12.269], [4.864, 6.975, 15.192], [8.36, 2.798, 17.302], [0.206, 3.173, 15.528], [9.29, 1.367, 17.231], [8.346, 10.432, 17.397], [2.452, 0.922, 14.576], [10.199, 9.25, 19.175], [2.68, 8.621, 18.813]]}, "structure_after_r2SCAN": {"cell_angstrom": [10.5, 10.5, 30.0], "elements": "O O Si O Si Si Si O O O O Si O O O O O O O Si O Si O Si O Si Si O O Si O Si O O O O O Si O O Si O Si Si O O Si O O O O Si Si O O O Si O Si O O O O O O O O Si O Si Si O Hf O O Hf O Hf O O Hf O Hf O O O O O Hf Hf O O Hf O O O O Hf O O Hf O O O O O O O Hf Hf O O O O Hf O Hf O Hf Hf O O Hf Hf Hf O O Hf O O Hf O Hf O O O O Hf O Hf O O O O Ra Ra O Ra Al Ra O Al O O O O Al Al O O O O", "tags": "011100011011011010010101011011011011110001000101111110110001100010011101221111111222212112211211212112111122122121222221122211212222211122112121111111111111111111", "positions_angstrom": [[1.367, 3.552, 9.207], [0.9, 2.968, 11.608], [6.904, 4.816, 9.714], [8.728, 2.563, 12.491], [2.68, 0.043, 7.411], [1.785, 3.06, 7.71], [7.221, 2.867, 6.095], [6.455, 3.26, 15.92], [8.989, 9.633, 11.18], [1.906, 1.447, 7.643], [6.357, 9.321, 11.51], [4.855, 9.11, 12.059], [5.672, 4.278, 8.798], [4.406, 9.517, 15.155], [5.132, 7.941, 13.158], [3.459, 10.0, 8.757], [4.352, 0.956, 17.2], [0.466, 3.497, 6.785], [2.461, 7.602, 8.737], [2.336, 6.664, 17.955], [6.526, 1.433, 5.694], [0.223, 6.083, 11.902], [8.234, 2.994, 7.447], [7.515, 10.082, 10.706], [9.153, 5.465, 6.718], [4.876, 4.26, 11.749], [1.13, 8.263, 13.65], [6.089, 9.77, 6.928], [7.286, 1.129, 10.902], [3.783, 0.346, 14.338], [8.081, 5.749, 9.036], [10.373, 8.845, 10.965], [6.005, 3.067, 12.098], [5.876, 3.805, 6.308], [0.582, 6.729, 13.35], [10.046, 7.233, 10.982], [5.942, 5.336, 10.968], [1.891, 3.904, 10.709], [10.291, 7.312, 8.031], [7.688, 7.738, 7.506], [4.943, 3.433, 7.619], [4.161, -0.107, 12.776], [8.811, 6.591, 7.838], [9.366, 3.856, 6.565], [3.839, 0.305, 6.264], [3.873, 8.53, 10.891], [5.399, 0.698, 6.66], [3.522, 3.758, 10.895], [9.085, 3.754, 15.946], [0.328, 3.146, 14.066], [4.424, 4.884, 13.127], [10.169, 3.324, 12.63], [7.445, 2.588, 11.48], [5.242, 8.067, 8.718], [7.805, 3.609, 10.289], [4.464, 1.763, 14.685], [3.756, 8.474, 9.289], [8.5, 3.417, 5.176], [6.584, 8.789, 8.095], [7.603, 4.728, 17.819], [1.501, 5.44, 11.13], [1.533, 9.385, 7.115], [3.312, 3.668, 7.408], [7.314, 9.8, 9.144], [0.321, 8.888, 14.887], [0.505, 9.265, 9.508], [5.182, 1.82, 7.851], [4.213, 8.024, 14.518], [2.698, 7.975, 13.886], [7.782, 3.42, 16.87], [1.046, 8.33, 8.294], [0.853, 9.076, 12.238], [7.889, 8.508, 23.662], [4.391, -0.557, 25.19], [9.979, 0.884, 15.976], [0.926, -0.784, 19.629], [0.99, 8.397, 21.463], [4.317, 4.358, 19.129], [7.918, 8.392, 21.53], [4.354, 2.534, 21.449], [9.644, 1.744, 20.989], [9.637, 4.376, 23.381], [0.885, 3.256, 23.666], [2.639, -0.88, 23.378], [2.638, 4.367, 23.372], [9.512, 5.714, 19.501], [9.639, -0.875, 23.37], [1.442, -0.204, 17.482], [0.769, 4.49, 19.891], [6.139, 5.843, 24.763], [0.887, -0.558, 25.191], [9.642, 3.25, 19.648], [2.597, 1.621, 17.792], [0.885, 1.884, 25.14], [6.007, 0.08, 19.829], [0.799, 0.523, 21.2], [4.384, 1.885, 25.144], [7.771, 4.448, 19.873], [2.637, 1.841, 23.184], [2.975, 5.179, 20.448], [6.226, 1.714, 20.927], [7.886, 4.695, 25.197], [4.37, 7.91, 21.428], [0.935, 3.072, 21.526], [0.755, 5.869, 21.328], [4.009, 3.421, 17.269], [9.638, 7.098, 23.184], [6.138, 7.096, 23.18], [6.254, 7.08, 21.033], [9.639, 5.846, 24.769], [4.388, 4.694, 25.186], [5.791, 5.43, 20.035], [9.639, 1.849, 23.183], [7.842, 3.064, 21.483], [2.639, 5.84, 24.759], [2.638, 7.093, 23.175], [9.64, 0.592, 24.764], [6.14, -0.876, 23.373], [6.139, 0.59, 24.768], [2.498, 1.777, 21.067], [2.742, 0.388, 19.596], [7.89, -0.558, 25.19], [0.888, 8.507, 23.662], [2.639, 0.59, 24.768], [9.596, 7.05, 21.043], [9.832, 0.531, 19.125], [7.888, 7.137, 25.136], [2.548, 7.004, 21.114], [4.388, 7.135, 25.134], [7.89, 1.884, 25.138], [4.388, 3.252, 23.665], [6.139, 4.371, 23.374], [7.889, 3.259, 23.668], [2.429, 2.971, 19.365], [6.081, 3.051, 19.46], [7.901, 5.849, 21.353], [0.891, 7.136, 25.135], [4.39, 8.506, 23.662], [8.057, 0.582, 21.127], [7.822, 9.6, 19.682], [0.89, 4.694, 25.192], [6.748, 7.927, 19.311], [6.133, 1.845, 23.187], [1.964, 7.289, 16.547], [4.699, 8.965, 17.927], [6.654, 5.503, 14.227], [3.843, 6.052, 18.107], [2.643, 4.893, 15.231], [5.012, 2.309, 16.277], [9.47, 7.029, 17.206], [1.369, 2.665, 16.61], [0.928, -0.206, 15.765], [1.28, 5.434, 18.178], [9.71, 4.881, 12.29], [4.744, 6.879, 15.481], [8.011, 2.028, 17.625], [-0.097, 2.615, 15.674], [9.02, 0.642, 17.486], [8.11, 9.672, 17.646], [2.211, 0.368, 14.715], [9.758, 8.442, 19.528], [2.182, 7.821, 19.186]]}, "run_times": ["melt and quench of 2 cells with the learned potential PET-MAD, 64 runs (162 atoms): 1,942 to 4,843 s each on 4 vCPUs (AMD EPYC, Intel Xeon).", "r²SCAN relaxation, 128 runs (162 atoms): 213 to 3,487 s each on 16 vCPUs (AMD EPYC, Intel Xeon).", "HSE06 single point, 4 runs (162 atoms): 489 to 642 s each on 16 vCPUs (AMD EPYC)."]}